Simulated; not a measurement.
{"formula": "Sr5CaTe6", "space_group": "C2/m", "property": "surface energy and band edges", "of": {"face": "(0 1 0)", "termination": "Sr2Te2, with SrCaTe2 at 2.32 Å beneath it as cut"}, "method": {"name": "r²SCAN+rVV10 on a slab, with HSE06 for the band edges that are marked so", "program": "dft", "known_error": "In our tests on ten faces, ionisation energies were on average 0.4 eV off in HSE06 and 0.8 in r²SCAN, and up to 1.1 and 1.7 too low (MgO), and seven faces' affinities 0.3 and 0.4 eV off on average, and up to 0.9 and 1.2; the surface energy is untested."}, "notes": ["The band edges are the crystal's own, and leave out the face's states in the gap.", "The cut breaks 12.9 Sr–Te (3.32 to 3.36 Å) bonds per nm², for the two new faces together.", "The slab is bare and stoichiometric. A learned potential (PET-OMat) chose its cut and starting positions, from which r²SCAN+rVV10 relaxed it, with its middle held. A reconstruction may have been missed.", "The remaining notes are on the crystal's structure and ground state.", "The gap in r²SCAN+rVV10 is typically 20 to 30% too narrow, by our tests.", "With spin–orbit coupling a gap in r²SCAN+rVV10 is usually too narrow, so it needn't be nearer the real one than the gap without."], "values": {"surface_energy_J_per_m2": 0.75, "ionisation_energy_eV": 4.65, "electron_affinity_eV": 2.61, "ionisation_energy_hse06_eV": 4.85, "electron_affinity_hse06_eV": 2.43, "gap_at_face_eV": 1.66, "filled_surface_states_above_valence_top_eV": 0.39, "tensile_surface_stress_averaged_over_directions_N_per_m": 0.5, "outer_atoms_move_out_from_slab_middle_A": {"Te": 0.06, "Sr": -0.2}}, "structure": {"cell": {"a": 8.102, "b": 14.033, "c": 8.101, "beta": 109.48}, "sites": [["Sr", "2a", 0, 0, 0], ["Sr", "4g", 0, 0.3318, 0], ["Sr", "4h", 0, 0.1662, 0.5], ["Ca", "2d", 0, 0.5, 0.5], ["Te", "4i", 0.2561, 0, 0.7462], ["Te", "8j", 0.2449, 0.3368, 0.7455]], "relaxed_in": "r²SCAN+rVV10", "starting_structure": "a calculated one from the Alexandria database", "slab": {"atoms": 36, "thickness_A": 21.0, "surface_cell": {"a": 8.1, "b": 8.1, "gamma": 109.5}}}, "ground_state": {"method": "r²SCAN+rVV10", "program": "dft", "energy_above_hull_meV_per_atom": 6, "magnetic_order": "none"}, "notes_on_the_results": {"notes": ["The values leave out spin–orbit coupling, which takes the crystal's gap from 2.05 to 1.77 eV, and can move both band edges."]}, "run_times": {"this_property": ["The learned potential PET-OMat, first guess at the structure, which DFT may not use (12 atoms): 11 s on 4 vCPUs (Intel Xeon).", "The learned potential PET-OMat, screening and relaxations of candidate slabs, 3 runs (at most 128 atoms): from 33 s (1 face) to 5.4 min (17 faces) on 16 vCPUs (AMD EPYC), summing to 6.5 min.", "r²SCAN+rVV10 relaxation in a fixed cell, 6 runs (4 k-points, cell with vacuum): from 16 s (24 atoms, 4 steps) to 73 s (72 atoms, 5 steps) on 16 vCPUs (AMD EPYC), summing to 4.8 min.", "r²SCAN+rVV10 single point, 8 runs (cell with vacuum): from 16 s (24 atoms, 9 k-points) to 53 s (72 atoms, 6 k-points) on 16 vCPUs (AMD EPYC), summing to 4.0 min.", "r²SCAN+rVV10 single point, 4 runs: from 19 s (12 atoms, 48 k-points) to 28 s (24 atoms, 4 k-points, cell with vacuum) on 4 vCPUs (AMD EPYC), summing to 86 s.", "r²SCAN+rVV10 single point with band energies, 3 runs (cell with vacuum): from 51 s (36 atoms, 9 k-points, bands at 20 k-points) to 3.0 min (72 atoms, 4 k-points, bands at 14 k-points) on 16 vCPUs (AMD EPYC), summing to 6.3 min.", "r²SCAN+rVV10 single point with band energies (12 atoms, 3×3×3 k-mesh, bands at 1 k-point): 12 s on 4 vCPUs (AMD EPYC).", "HSE06 single point with band energies (12 atoms, 3×3×3 k-mesh, bands at 5 k-points): 27 s on 16 vCPUs (AMD EPYC).", "HSE06 single point, 3 runs (cell with vacuum): from 21 s (24 atoms, 4 k-points) to 87 s (48 atoms, 2 k-points) on 16 vCPUs (AMD EPYC), summing to 3.2 min.", "Together these used 6.9 vCPU-hours.", "These runs were for 3 cuts of its faces together."]}}